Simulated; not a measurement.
{"material": "amorphous SiO₂/largely crystalline HfO₂ with an oxide layer of 50% P and 50% W", "family": "dipole layers between amorphous silica and largely crystalline hafnia", "design": {"dopant": "W", "codopant": "P", "share": 50}, "added_cations_1e14_per_cm2": {"P": 3.63, "W": 3.63}, "method": "Learned potentials made this structure. NEP89 quenched the two films, and PET-MAD relaxed them, and then, with every mass set to 25 u, melted the middle of the stack at 5000 K, held it at 3200 K for 4.5 ps, cooled it to 1400 K in 9 ps and then to 100 K, and relaxed it. r²SCAN at 500 eV (PAW, Γ point, dipole correction) then relaxed it for up to 12 steps, towards 0.12 eV/Å. Atoms tagged 0 stayed where the potentials put them, and those tagged 2 moved as one body. The undoped stacks' and crystalline oxides' values were calculated beforehand in the DFT code, with the same PAW files. A threshold shift is the vacuum step of a blank, which is the same stack with a layer of HfO₂, less this stack's. In trials with P alone, no chain of bonds joined the silica to the hafnia in 3 of 16 cells. The shift of such a cell is that of two separate faces with the oxide between them, and not of a bonded gate stack.", "check_against_measurements": "This method missed its check: for six elements, differences between mean shifts were 0.32 V off, where 0.25 was allowed and predicting no change gives 0.44. That supports a large change's direction, and not its size. The other quantities are unchecked. No measured shift was compared for P. No measured shift was compared for W.", "limits": "There is no silicon channel, gate metal or fixed charge, and the layer was put at the interface by hand. The potentials have no explicit long-range electrostatics. PET-MAD's energies favour large dipoles more than r²SCAN's do, so it probably exaggerates differences between layers. The slab's free faces can set its gap. The melt's height is fixed by an assumed volume for each oxide, which the added thickness mostly repeats.", "note": "This is one small glass. Its step scatters from glass to glass by 0.6 to 1.2 V, depending on the layer, so only the mean of many is a prediction. A state's shares are as the DFT code divides it among the atoms, and another division would give other shares.", "zero_of_the_shifts": "The blank only adds HfO₂ to HfO₂, which should shift nothing, yet its vacuum step lies 0.26 ± 0.05 V from that of the stack with no layer, for an unknown cause. So the zero of these shifts is unsure by about that much, and those from the blank were mostly more negative than the measured ones.", "threshold_shift_of_all_cells_V": {"mean": -0.335, "standard_error": 0.097, "cells": 124, "mean_from_the_stack_with_no_layer": -0.058}, "r2SCAN": {"vacuum_step_hafnia_less_silica_eV": -0.498, "slab_gap_eV": 2.217, "highest_filled_state_shares": {"O": 0.96, "Si": 0.0, "Hf": 0.04, "W": 0.0, "P": 0.0}, "lowest_empty_state_shares": {"O": 0.39, "Si": 0.01, "Hf": 0.05, "W": 0.55, "P": 0.0}, "threshold_shift_V": -0.797, "largest_force_left_eV_per_angstrom": 0.239, "dopants": {"P": {"effective_coordination_number": 3.87, "oxygen_bond_angstrom": 1.535, "share_of_its_oxygens_on_Si": 0.21, "share_of_its_oxygens_on_Hf": 0.5}, "W": {"effective_coordination_number": 4.51, "oxygen_bond_angstrom": 1.836, "share_of_its_oxygens_on_Si": 0.17, "share_of_its_oxygens_on_Hf": 0.5}}, "Si_O_Si_bridges": 43, "oxygens_on_one_Si": 10, "O_O_bonds": 0}, "structure_from_the_learned_potentials": {"cell_angstrom": [10.5, 10.5, 31.0], "elements": "O O Si O O O O Si O O O Si O O O Si O Si Si O O O O O O O Si O Si Si O O O Si O O Si O Si O Si O O O O Si O O Si O Si O O O O Si O O Si O O Si Si O O Si Si O Si Si O O O O Hf O O O O O O O O O Hf Hf O Hf Hf O O Hf O Hf O O O Hf O Hf Hf O O O O O O Hf Hf O O O Hf Hf O O Hf O Hf O O Hf O O O Hf O O O O Hf Hf O Hf O O O Hf O O O O Hf Hf O O O W W O O O O P W O O O O P O O W P O O O O O P O O O O", "tags": "100010011000011001001011001001101010111110011001111100111000010011110011221211122212221211122112112121212221221112121211222212211112221121112121111111111111111111111111111111", "positions_angstrom": [[2.763, 7.43, 10.547], [10.329, 9.98, 5.719], [3.38, 1.358, 6.422], [6.757, 5.049, 8.616], [0.925, 9.376, 10.106], [6.169, 8.656, 5.919], [4.841, 9.188, 8.101], [1.086, 8.077, 13.427], [4.766, 3.466, 19.938], [3.032, 5.545, 5.494], [8.821, 7.913, 5.795], [7.364, 7.682, 6.462], [7.902, 3.769, 6.647], [7.864, 7.382, 10.714], [2.988, 2.284, 10.677], [0.332, 0.782, 6.537], [10.494, 8.426, 7.827], [4.077, 2.149, 9.455], [10.331, 9.633, 8.916], [9.469, 2.91, 8.643], [9.138, 4.439, 10.812], [4.723, 3.605, 9.243], [4.906, 6.131, 9.896], [3.584, 9.809, 10.402], [10.488, 4.592, 6.939], [1.016, 7.548, 5.528], [10.185, 3.565, 9.953], [3.54, 8.05, 6.156], [9.413, 3.357, 7.082], [4.077, 6.697, 11.139], [9.734, 5.216, 16.738], [0.295, 0.471, 8.141], [0.39, 2.413, 10.878], [10.304, 8.426, 6.197], [3.511, 5.423, 11.949], [1.853, 0.997, 6.102], [8.855, 9.721, 13.953], [0.375, 7.647, 17.377], [4.973, 9.947, 9.549], [8.458, 9.362, 15.515], [1.773, 2.478, 11.746], [9.912, 2.078, 6.215], [6.963, 6.157, 6.159], [8.103, 2.98, 12.635], [0.852, 4.589, 9.419], [3.625, 4.202, 6.26], [1.872, 6.428, 7.659], [2.004, 8.987, 12.458], [7.63, 8.469, 9.553], [8.832, 9.588, 9.498], [5.712, 4.745, 9.764], [1.207, 6.506, 12.965], [3.558, 1.579, 8.029], [3.666, 2.724, 5.57], [5.243, 1.044, 9.736], [2.29, 8.945, 10.841], [2.757, 9.164, 17.222], [4.324, 0.111, 5.955], [2.386, 6.914, 6.176], [5.187, 4.408, 6.628], [7.48, 7.823, 8.062], [2.279, 5.288, 12.951], [4.714, 9.126, 6.5], [2.556, 3.998, 7.484], [7.674, 9.293, 12.977], [7.909, 4.414, 11.86], [8.4, 2.327, 14.04], [3.588, 0.576, 15.798], [6.7, 4.818, 7.005], [1.29, 4.928, 7.895], [7.819, 5.666, 12.864], [6.303, 9.241, 10.112], [6.418, 5.655, 25.442], [1.168, 8.409, 23.681], [6.133, 2.155, 20.405], [1.16, 5.681, 23.49], [9.31, 3.449, 14.879], [6.724, 5.684, 19.393], [6.722, 8.419, 19.489], [4.672, 8.41, 23.669], [4.67, 0.435, 23.484], [6.418, 0.404, 25.437], [0.536, 6.766, 19.978], [2.916, 5.656, 25.436], [9.921, 9.528, 23.979], [8.166, 1.692, 25.074], [1.673, 4.049, 19.423], [8.167, 6.94, 25.071], [1.34, 8.289, 21.311], [5.108, 0.493, 19.898], [8.203, 7.456, 17.393], [4.668, 1.693, 25.068], [4.667, 3.159, 23.679], [4.774, 9.251, 21.0], [6.253, 4.497, 21.844], [9.918, 8.093, 25.506], [4.097, 5.836, 19.248], [8.181, 8.755, 20.975], [6.416, 8.096, 25.493], [4.45, 5.382, 21.333], [4.668, 6.945, 25.063], [7.243, 1.832, 18.844], [6.416, 2.846, 25.503], [6.583, 9.633, 21.84], [1.164, 3.156, 23.678], [9.915, 5.651, 25.442], [8.174, 8.405, 23.681], [7.001, 7.477, 12.513], [9.913, 4.275, 23.971], [9.914, 2.844, 25.499], [4.243, 8.745, 19.099], [9.986, 4.511, 21.836], [8.124, 5.006, 21.22], [2.914, 4.277, 23.971], [2.566, 6.68, 21.44], [2.921, 8.095, 25.492], [9.57, 6.473, 18.597], [9.921, 0.403, 25.45], [9.002, 2.582, 19.244], [10.116, 8.763, 13.511], [2.915, 2.845, 25.498], [2.921, 9.528, 23.968], [8.173, 0.43, 23.493], [4.669, 5.68, 23.486], [2.916, 4.206, 21.86], [1.166, 1.692, 25.07], [2.922, 0.404, 25.435], [7.985, 2.899, 20.948], [5.22, 7.246, 21.082], [3.22, 1.566, 18.311], [3.309, 3.486, 18.541], [6.418, 4.277, 23.973], [8.164, 3.152, 23.679], [1.165, 6.942, 25.07], [9.999, 9.026, 21.837], [5.502, 2.605, 16.958], [8.165, 5.68, 23.49], [1.272, 5.109, 21.081], [9.164, 4.624, 19.318], [2.947, 9.406, 21.798], [1.163, 0.434, 23.49], [3.378, 4.312, 16.655], [6.424, 9.528, 23.968], [4.322, 10.46, 17.922], [1.604, 3.893, 12.568], [1.206, 9.534, 19.685], [9.05, 0.864, 13.95], [5.566, 6.992, 19.015], [1.206, 8.96, 16.497], [5.39, 4.358, 15.144], [6.968, 2.302, 14.912], [7.476, 4.212, 16.415], [10.335, 1.141, 19.637], [9.085, 3.931, 16.345], [7.046, 8.349, 16.322], [1.054, 10.39, 15.206], [6.004, 9.758, 16.854], [3.598, 2.853, 14.478], [9.358, 2.743, 17.226], [6.292, 3.275, 15.921], [0.211, 10.311, 17.55], [3.051, 5.28, 14.443], [2.241, 1.32, 14.895], [10.496, 10.223, 19.085], [6.656, 7.585, 14.785], [5.64, 7.179, 17.205], [1.617, 7.965, 14.975], [8.581, 6.875, 20.565], [6.475, 4.3, 11.106], [3.778, 4.158, 15.211], [9.185, 9.447, 19.31], [5.071, 7.506, 12.118], [1.427, 2.461, 15.869], [1.914, 1.414, 12.992]]}, "structure_after_r2SCAN": {"cell_angstrom": [10.5, 10.5, 31.0], "elements": "O O Si O O O O Si O O O Si O O O Si O Si Si O O O O O O O Si O Si Si O O O Si O O Si O Si O Si O O O O Si O O Si O Si O O O O Si O O Si O O Si Si O O Si Si O Si Si O O O O Hf O O O O O O O O O Hf Hf O Hf Hf O O Hf O Hf O O O Hf O Hf Hf O O O O O O Hf Hf O O O Hf Hf O O Hf O Hf O O Hf O O O Hf O O O O Hf Hf O Hf O O O Hf O O O O Hf Hf O O O W W O O O O P W O O O O P O O W P O O O O O P O O O O", "tags": "100010011000011001001011001001101010111110011001111100111000010011110011221211122212221211122112112121212221221112121211222212211112221121112121111111111111111111111111111111", "positions_angstrom": [[2.771, 7.458, 10.428], [10.329, 9.98, 5.719], [3.38, 1.358, 6.422], [6.757, 5.049, 8.616], [0.942, 9.402, 10.091], [6.169, 8.656, 5.919], [4.841, 9.188, 8.101], [1.082, 7.988, 13.307], [4.883, 2.946, 19.747], [3.032, 5.545, 5.494], [8.821, 7.913, 5.795], [7.364, 7.682, 6.462], [7.902, 3.769, 6.647], [7.833, 7.308, 10.691], [2.999, 2.248, 10.67], [0.332, 0.782, 6.537], [10.494, 8.426, 7.827], [4.088, 2.142, 9.453], [10.331, 9.633, 8.916], [9.469, 2.91, 8.643], [9.144, 4.37, 10.813], [4.723, 3.605, 9.243], [4.894, 6.157, 9.78], [3.608, 9.829, 10.403], [10.488, 4.592, 6.939], [1.016, 7.548, 5.528], [10.204, 3.531, 9.943], [3.54, 8.05, 6.156], [9.413, 3.357, 7.082], [4.038, 6.662, 11.029], [9.973, 4.831, 16.535], [0.295, 0.471, 8.141], [0.391, 2.331, 10.805], [10.304, 8.426, 6.197], [3.402, 5.338, 11.699], [1.853, 0.997, 6.102], [8.836, 9.54, 13.899], [0.663, 7.297, 17.318], [4.994, 9.949, 9.545], [8.575, 9.091, 15.46], [1.749, 2.391, 11.71], [9.912, 2.078, 6.215], [6.963, 6.157, 6.159], [7.977, 2.794, 12.467], [0.855, 4.577, 9.417], [3.625, 4.202, 6.26], [1.872, 6.428, 7.659], [2.052, 8.922, 12.417], [7.631, 8.438, 9.564], [8.843, 9.55, 9.523], [5.69, 4.763, 9.735], [1.153, 6.445, 12.759], [3.558, 1.579, 8.029], [3.666, 2.724, 5.57], [5.271, 1.047, 9.711], [2.311, 8.955, 10.802], [2.991, 8.925, 17.023], [4.324, 0.111, 5.955], [2.386, 6.914, 6.176], [5.187, 4.408, 6.628], [7.48, 7.823, 8.062], [2.224, 5.231, 12.769], [4.714, 9.126, 6.5], [2.556, 3.998, 7.484], [7.622, 9.091, 12.973], [7.888, 4.303, 11.817], [8.312, 2.156, 13.874], [3.814, 0.349, 15.241], [6.7, 4.818, 7.005], [1.29, 4.928, 7.895], [7.861, 5.512, 12.868], [6.312, 9.228, 10.114], [6.65, 4.848, 25.278], [1.4, 7.602, 23.517], [6.268, 1.692, 20.262], [1.391, 4.874, 23.326], [9.361, 3.243, 14.6], [6.972, 5.065, 19.112], [6.897, 7.838, 19.37], [4.903, 7.604, 23.506], [4.902, -0.371, 23.321], [6.65, -0.402, 25.273], [0.778, 6.132, 19.807], [3.147, 4.849, 25.272], [10.152, 8.722, 23.815], [8.398, 0.885, 24.91], [2.0, 3.492, 19.196], [8.398, 6.134, 24.908], [1.561, 7.615, 21.119], [5.33, -0.109, 19.97], [8.489, 7.053, 17.266], [4.9, 0.886, 24.904], [4.898, 2.352, 23.515], [4.997, 8.562, 20.953], [6.47, 3.732, 21.636], [10.149, 7.286, 25.342], [4.323, 5.254, 19.018], [8.402, 8.125, 20.835], [6.647, 7.289, 25.329], [4.629, 4.689, 21.162], [4.899, 6.139, 24.899], [7.222, 1.346, 18.614], [6.647, 2.039, 25.339], [6.818, 8.864, 21.743], [1.395, 2.35, 23.514], [10.146, 4.845, 25.278], [8.405, 7.599, 23.517], [6.971, 7.286, 12.492], [10.145, 3.468, 23.808], [10.146, 2.037, 25.335], [4.358, 8.149, 19.076], [10.205, 3.82, 21.658], [8.38, 4.365, 21.07], [3.146, 3.47, 23.808], [2.79, 5.963, 21.274], [3.153, 7.288, 25.329], [9.832, 5.927, 18.434], [10.153, -0.404, 25.287], [9.059, 2.055, 18.895], [10.127, 8.688, 13.367], [3.147, 2.038, 25.335], [3.152, 8.721, 23.804], [8.405, -0.377, 23.33], [4.9, 4.874, 23.322], [3.12, 3.478, 21.702], [1.398, 0.885, 24.907], [3.154, -0.403, 25.271], [8.209, 2.308, 20.667], [5.46, 6.536, 20.907], [3.714, 1.076, 18.058], [3.577, 3.039, 18.156], [6.649, 3.47, 23.809], [8.396, 2.345, 23.515], [1.396, 6.136, 24.906], [10.228, 8.263, 21.688], [5.625, 2.889, 16.908], [8.397, 4.873, 23.326], [1.508, 4.392, 20.903], [9.425, 4.043, 19.109], [3.15, 8.679, 21.667], [1.395, -0.373, 23.326], [3.391, 4.272, 16.443], [6.656, 8.721, 23.804], [4.649, 9.872, 18.046], [1.544, 3.82, 12.495], [1.323, 9.088, 19.633], [8.932, 0.686, 13.875], [5.799, 6.369, 18.864], [1.378, 8.683, 16.427], [5.378, 4.331, 14.868], [6.916, 2.266, 14.799], [7.594, 4.282, 16.033], [10.52, 0.792, 19.48], [9.116, 3.712, 16.062], [7.263, 7.952, 16.275], [1.182, 10.187, 15.187], [6.217, 9.344, 16.849], [3.516, 2.821, 14.289], [9.119, 2.453, 16.88], [6.326, 3.377, 15.717], [0.311, 9.91, 17.495], [3.062, 5.27, 14.222], [2.345, 1.129, 14.815], [10.644, 9.83, 19.045], [6.831, 7.261, 14.719], [5.88, 6.732, 17.072], [1.61, 7.751, 14.838], [8.795, 6.246, 20.36], [6.433, 4.35, 11.095], [3.748, 4.125, 14.998], [9.293, 9.139, 19.304], [5.033, 7.358, 12.092], [1.846, 2.12, 16.16], [1.83, 1.316, 12.927]]}, "run_times": ["melt and quench of 2 cells with the learned potential PET-MAD, 64 runs (174 atoms): 2,220 to 6,675 s each on 4 vCPUs (AMD EPYC, Intel Xeon).", "r²SCAN relaxation, 128 runs (174 atoms): 137 to 687 s each on 16 vCPUs (AMD EPYC, Intel Xeon).", "HSE06 single point, 4 runs (174 atoms): 412 to 804 s each on 16 vCPUs (AMD EPYC, Intel Xeon)."]}